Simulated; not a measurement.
{"formula": "Y4MgIr", "space_group": "F-43m", "property": "electric field gradients and quadrupole couplings", "method": {"name": "r²SCAN", "program": "dft", "known_error": "These runs use's own PAW data, which differ from the ground state's."}, "notes": ["The gradients are for atoms at rest. Vzz is the tensor's principal value of largest size. A coupling is the size of eQVzz/h, for the isotope's tabulated quadrupole moment Q (Stone, IAEA, INDC(NDS)-0833, 2021). A site's number counts its element's sites in the structure's order.", "Spin–orbit coupling is left out, which can move the gradients at and beside Ir. In our tests it moved some heavy elements' by next to nothing, and Bi's in Bi₂Se₃ by over half."], "caution": "Some of these results are doubtful; see the notes after them.", "values": {"sites": {"Y1": {"Vzz_1e21_V_per_m2": -0.24, "asymmetry": 0.0}, "Y2": {"Vzz_1e21_V_per_m2": -1.1, "asymmetry": 0.12}, "Y3": {"Vzz_1e21_V_per_m2": -7.73, "asymmetry": 0.15}, "Mg": {"Vzz_1e21_V_per_m2": -0.23, "asymmetry": 0.0, "isotope": "25Mg", "quadrupole_coupling_size_MHz": 1.12, "highest_NQR_line_MHz": 0.337}, "Ir": {"Vzz_1e21_V_per_m2": 29.1, "asymmetry": 0.0, "Vzz_axis": "along ⟨111⟩", "isotope": "191Ir", "quadrupole_coupling_size_MHz": 574, "highest_NQR_line_MHz": 287}}}, "structure": {"cell": {"a": 13.793}, "sites": [["Y", "16e", 0.0953, 0.0953, 0.0953], ["Y", "24f", 0.3124, 0, 0], ["Y", "24g", 0.5616, 0.25, 0.25], ["Mg", "16e", 0.3288, 0.3288, 0.3288], ["Ir", "16e", 0.8906, 0.8906, 0.8906]], "relaxed_in": "r²SCAN", "starting_structure": "a calculated one from the Materials Project"}, "ground_state": {"method": "r²SCAN", "program": "dft", "energy_above_hull_meV_per_atom": 1, "magnetic_order": "none"}, "notes_on_the_results": {"notes": ["Among the atoms of Ir, Vzz lies along 4 different directions.", "By Löwdin's projections in the DFT code, Ir's d orbitals hold 8.19 electrons, and dxy + dx²−y² − (dxz + dyz)/2 − dz² is −0.01, with z along the axis of Vzz. These counts move charge from anions to cations, so they compare only between sites with like neighbours, and to about 0.03 electron. A positive imbalance makes Vzz more positive, but uneven p orbitals, which aren't counted, often outweigh it.", "The gradient at Ir is less sure than the known error says.", "At Y1, Y2, Y3 and Mg, a coarser mesh of k-points may change the gradient by up to a quarter, or by 0.04 × 10²¹ V/m² where it is small."]}, "run_times": {"this_property": ["r²SCAN single point with electric field gradients (24 atoms, 7×7×7 k-mesh): 3.0 min on 4 vCPUs (Intel Xeon).", "r²SCAN single point with electric field gradients on a coarser k-mesh as a check (24 atoms, 5×5×5 k-mesh): 96 s on 4 vCPUs (Intel Xeon).", "r²SCAN single point (24 atoms, 5×5×5 k-mesh): 66 s on 4 vCPUs (Intel Xeon).", "Together these used 23 vCPU-minutes."]}}